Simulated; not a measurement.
{"formula": "Ni5Ge3", "space_group": "C2/c", "property": "relaxed structure and formation energy", "method": {"name": "r²SCAN", "program": "dft", "known_error": "On alloys and other crystals with few anions or none in our tests, it missed measured formation enthalpies by 0.05 eV per atom and volumes by 1.5% on average."}, "notes": ["A learned potential took the relaxation's first steps, and DFT finished it. No distortion of lower symmetry was looked for, except any that an order of spins or orbitals brings, so the crystal may be unstable against one.", "The hull is built from a list of measured and predicted phases of these elements, in the same method. Most of those were relaxed by a learned potential and then loosely by DFT, which in a few left the potential's cell as it was.", "In our tests the cohesive energies of 22 transition metals missed by 0.4 eV per atom on average, and a compound carries its elements' errors in proportion.", "The states at the Fermi level are averaged over about 0.1 eV.", "A label such as Ni1 counts that element's sites, in the structure's order.", "The formation energy is relative to ferromagnetic fcc Ni and diamond Ge.", "The relaxed crystal is itself among the listed phases, one from the Materials Project."], "structure": {"cell": {"a": 10.722, "b": 6.674, "c": 6.308, "beta": 120.88}, "sites": [["Ni", "4c", 0.25, 0.25, 0], ["Ni", "8f", 0.0728, 0.2438, 0.1454], ["Ni", "8f", 0.174, 0.4135, 0.586], ["Ge", "4e", 0, 0.6032, 0.25], ["Ge", "8f", 0.1509, 0.0662, 0.5489]], "relaxed_in": "r²SCAN", "before_relaxation": {"source": "a calculated one from the Materials Project", "space_group": "C2", "cell": {"a": 10.888, "b": 6.722, "c": 6.365, "beta": 121.57}, "sites": [["Ni", "4c", 0.0731, 0, 0.3973], ["Ni", "4c", 0.0762, 0.4825, 0.9006], ["Ni", "4c", 0.1704, 0.8223, 0.8261], ["Ni", "4c", 0.1714, 0.6547, 0.342], ["Ni", "4c", 0.243, 0.9895, 0.237], ["Ge", "2a", 0, 0.8441, 0], ["Ge", "2b", 0, 0.6223, 0.5], ["Ge", "4c", 0.148, 0.3056, 0.2947], ["Ge", "4c", 0.1547, 0.174, 0.8001]]}}, "values": {"formation_energy_eV_per_atom": -0.27, "energy_above_hull_meV_per_atom": 0, "cohesive_energy_eV_per_atom": 4.63, "band_gap_eV": 0.0, "states_at_fermi_level_per_eV_per_atom": 0.56, "unenhanced_sommerfeld_coefficient_mJ_per_K2_per_mol_of_atoms": 1.33, "density_g_per_cm3": 8.77, "volume_Å3_per_atom": 12.11, "magnetic_order": "none", "dimensions_of_bonding": 3, "is_polar": false, "nearest_neighbours_Å": {"Ni–Ge": 2.33}, "neighbours": {"Ni1": "6 Ge (2 at 2.45, 2 at 2.51 and 2 at 2.76 Å) and 6 Ni (2 at 2.50, 2 at 2.54 and 2 at 2.55 Å)", "Ni2": "6 Ge at 2.38 to 2.87 Å and 6 Ni at 2.50 to 2.66 Å", "Ni3": "5 Ge at 2.33 to 2.56 Å and 6 Ni at 2.54 to 2.66 Å", "Ge1": "10 Ni at 2.35 to 2.71 Å", "Ge2": "9 Ni at 2.33 to 2.87 Å"}, "shortest_distances_of_other_pairs_Å": {"Ge–Ge": 3.1}, "lowest_mixture_of_other_formulas": [{"formula": "Ni19Ge12", "space_group": "C2", "share_of_atoms": 0.912, "formation_energy_eV_per_atom": -0.269, "structure_is_from": "the Materials Project"}, {"formula": "Ni3Ge", "space_group": "Pm-3m", "share_of_atoms": 0.088, "formation_energy_eV_per_atom": -0.244, "structure_is_from": "the Materials Project"}], "energy_above_that_mixture_meV_per_atom": -3}, "notes_on_the_results": {"notes": ["The crystal's relaxation began in space group C2 with 16 atoms in the primitive cell, and ended within 0.03 Å of the higher symmetry of space group C2/c.", "Learned potentials relaxed some other structures of this formula and put them higher, and DFT didn't calculate them. The nearest is in space group P6_3/mcm, and is estimated to lie about 90 meV per atom higher.", "No lower state came from starting with parallel or opposed spins."]}, "run_times": {"relaxation_and_ground_state": ["r²SCAN single point, 2 runs (16 atoms): 34 s (180 k-points, light settings) and 2.3 min (48 k-points, spin-polarised) on 4 vCPUs (AMD EPYC).", "r²SCAN single point, 10 runs: from 30 s to 3.8 min (both of those: 16 atoms, 180 k-points, spin-polarised, light settings) on 16 vCPUs, summing to 18 min.", "r²SCAN relaxation (16 atoms, 192 k-points, 10 steps): 5.8 min on 16 vCPUs (Intel Xeon).", "r²SCAN single point with band energies (16 atoms, 240 k-points, bands at 326 k-points): 34 s on 16 vCPUs (AMD EPYC).", "Together these used 6.8 vCPU-hours."]}}